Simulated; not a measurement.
{"formula": "CuGaCl4", "space_group": "P-42c", "property": "electronic permittivity and Born charges", "method": {"name": "HSE06 perturbation theory, with the ions held, on the structure from r²SCAN", "program": "dft", "known_error": "In our tests of HSE06 on 19 crystals without moments, the electronic permittivity was typically 2% from the measured one, and at worst 35% too low."}, "notes": ["The indices and the reflectance, at normal incidence, hold well below the gap and above the vibrations, and the polarisability is by Clausius and Mossotti's relation. A single permittivity is a mean over directions, and the single index and the reflectance follow from the mean electronic permittivity. The principal indices are listed lowest first, and the birefringence is their spread.", "Tensors have x along a and y in the plane of a and b, and a Born tensor is that of the atom at its site's listed position, with a row for each direction of the field.", "The structure's stability wasn't tested in HSE06.", "The remaining notes are on the crystal's structure and ground state.", "r²SCAN puts Cu's and Ag's filled d levels too high, so such a compound's gap is typically 1 to 2 eV too narrow, and can close."], "structure": {"cell": {"a": 5.43, "c": 10.141}, "sites": [["Cu", "2e", 0, 0, 0], ["Ga", "2b", 0.5, 0, 0.25], ["Cl", "8n", 0.2358, 0.2665, 0.6261]], "relaxed_in": "r²SCAN", "starting_structure": "a measured one from the Crystallography Open Database"}, "values": {"electronic_permittivity": 2.97, "refractive_index": 1.72, "principal_refractive_indices": [1.707, 1.707, 1.758], "birefringence": 0.05, "reflectance_below_the_gap": 0.071, "electronic_polarisability_Å3_per_formula_unit": 14.2, "electronic_permittivity_tensor": [[2.92, 0, 0], [0, 2.92, 0], [0, 0, 3.09]], "born_charges_e": [{"site": "Cu", "mean": 0.96, "tensor": [[0.91, 0.08, 0], [-0.08, 0.91, 0], [0, 0, 1.05]]}, {"site": "Ga", "mean": 2.61, "tensor": [[2.91, 0, 0], [0, 2.06, 0], [0, 0, 2.87]]}, {"site": "Cl", "mean": -0.89, "tensor": [[-0.69, 0.16, 0.15], [0.24, -1.01, -0.48], [0.24, -0.5, -0.98]]}]}, "ground_state": {"method": "r²SCAN", "program": "dft", "energy_above_hull_meV_per_atom": 0, "magnetic_order": "none"}, "run_times": {"this_property": ["HSE06 single point (12 atoms, 16 k-points): 16 s on 16 vCPUs (Intel Xeon).", "HSE06 DFPT permittivity and Born charges with their ground state (12 atoms, 16 k-points, further k-points of its own for the field's response): 76 s on 16 vCPUs (Intel Xeon).", "Together these used 25 vCPU-minutes."]}}